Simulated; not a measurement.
{"formula": "Ti4Cr4Si7", "space_group": "I4/mmm", "property": "electric field gradients and quadrupole couplings", "method": {"name": "r²SCAN", "program": "dft", "known_error": "In our tests on 74 crystals, none a known magnet or with a U, 83 quadrupole couplings lay typically 10% from the measured ones, but small ones can be far off, and in four salts with nearly degenerate d orbitals Fe's Mössbauer splittings were mostly 1.6 to 3 times too large."}, "notes": ["The gradients are for atoms at rest. Vzz is the tensor's principal value of largest size. A coupling is the size of eQVzz/h, for the isotope's tabulated quadrupole moment Q (Stone, IAEA, INDC(NDS)-0833, 2021). A site's number counts its element's sites in the structure's order.", "The gradients are those of the magnetic state, whose order, uneven filling of the orbitals or slight distortion can give a site a gradient or an asymmetry that the structure's symmetry forbids. Where it makes a site's atoms differ, the largest is given. An NQR line leaves out the hyperfine field of that order, which would split it.", "The remaining notes are on the crystal's structure and ground state.", "r²SCAN puts the magnetic metals Cr, Fe and Co too low in energy beside many of their compounds, so one that has been made can seem unstable, most of all where that element is among its competing phases.", "r²SCAN can give a metal moments that are too large, or that the real one lacks, and can choose the wrong order."], "caution": "Some of these results are doubtful; see the notes after them.", "values": {"sites": {"Ti1": {"Vzz_1e21_V_per_m2": 2.54, "asymmetry": 0.21, "Vzz_axis": "at right angles to c", "isotope": "49Ti", "quadrupole_coupling_size_MHz": 15.2, "highest_NQR_line_MHz": 3.24}, "Ti2": {"Vzz_1e21_V_per_m2": 2.41, "asymmetry": 0.38, "Vzz_axis": "at right angles to c (towards a neighbouring Si)", "isotope": "49Ti", "quadrupole_coupling_size_MHz": 14.4, "highest_NQR_line_MHz": 3.03}, "Cr": {"Vzz_1e21_V_per_m2": -2.54, "asymmetry": 0.88, "isotope": "53Cr", "quadrupole_coupling_size_MHz": 9.22, "highest_NQR_line_MHz": 5.17}, "Si1": {"Vzz_1e21_V_per_m2": 2.87, "asymmetry": 0.0}, "Si2": {"Vzz_1e21_V_per_m2": -3.56, "asymmetry": 0.04}, "Si3": {"Vzz_1e21_V_per_m2": 4.35, "asymmetry": 0.66}, "Si4": {"Vzz_1e21_V_per_m2": -3.49, "asymmetry": 0.04}}}, "structure": {"cell": {"a": 12.949, "c": 4.937}, "sites": [["Ti", "8h", 0.3669, 0.3669, 0], ["Ti", "8i", 0.1892, 0, 0], ["Cr", "16k", 0.1509, 0.6509, 0.25], ["Si", "4e", 0, 0, 0.2502], ["Si", "8h", 0.1982, 0.1982, 0], ["Si", "8i", 0.4081, 0, 0], ["Si", "8j", 0.2185, 0.5, 0]], "relaxed_in": "r²SCAN", "starting_structure": "a guess, made by putting other elements into a known structure and scaling its cell"}, "ground_state": {"method": "r²SCAN", "program": "dft", "energy_above_hull_meV_per_atom": 82, "magnetic_order": "antiferromagnetic"}, "notes_on_the_results": {"notes": ["At Cr, Si1, Si2, Si3 and Si4, a coarser mesh of k-points may change the gradient by up to a quarter, or by 0.04 × 10²¹ V/m² where it is small.", "Where the asymmetry is near 1, Vzz's sign and axis say little."]}, "run_times": {"this_property": ["r²SCAN single point with electric field gradients, 2 runs (60 atoms, spin-polarised): 1.8 min (80 k-points) and 2.8 min (112 k-points) on 16 vCPUs (Intel Xeon)."]}}